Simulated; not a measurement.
{"formula": "AsTeSe", "space_group": "C2/m", "property": "dielectric response", "method": {"name": "r²SCAN perturbation theory for the field, and r²SCAN+rVV10 finite displacements for the vibrations, at 0 K", "program": "dft", "known_error": "In our tests against measurements, in r²SCAN, electronic permittivities of main-group and closed-shell compounds were typically 4% too high (65 crystals)."}, "notes": ["In our tests on crystals that have gaps under 1.5 eV and no Pb or Bi, the electronic permittivity was up to 40% off.", "The indices and the reflectance, at normal incidence, hold well below the gap and above the vibrations, and the polarisability is by Clausius and Mossotti's relation. A single permittivity is a mean over directions, and the single index and the reflectance follow from the mean electronic permittivity. The principal indices are listed lowest first, and the birefringence is their spread.", "Tensors have x along a and y in the plane of a and b, and a Born tensor is that of the atom at its site's listed position, with a row for each direction of the field.", "The listed frequencies are harmonic, at Γ and transverse, with each degenerate set given once, and a negative one is imaginary. Stability away from Γ wasn't calculated.", "The remaining notes are on the crystal's structure and ground state.", "The ground state's two gaps alone don't show whether spin–orbit coupling has inverted the bands.", "With spin–orbit coupling a gap in r²SCAN+rVV10 is usually too narrow, unless the bands are inverted, so it needn't be nearer the real one than the gap without."], "caution": "Some of these results are doubtful; see the notes after them.", "structure": {"cell": {"a": 11.079, "b": 3.993, "c": 7.98, "beta": 106.28}, "sites": [["As", "4i", 0.1272, 0, 0.3415], ["Te", "4i", 0.373, 0, 0.9167], ["Se", "4i", 0.3496, 0, 0.4028]], "relaxed_in": "r²SCAN+rVV10", "starting_structure": "a calculated one from the Alexandria database"}, "values": {"static_permittivity": null, "electronic_permittivity": 20.8, "ionic_permittivity": null, "refractive_index": 4.56, "principal_refractive_indices": [2.975, 4.859, 5.469], "birefringence": 2.495, "reflectance_below_the_gap": 0.41, "electronic_polarisability_Å3_per_formula_unit": 17.6, "static_permittivity_tensor": null, "electronic_permittivity_tensor": [[9.34, 0, 2.64], [0, 29.9, 0], [2.64, 0, 23.1]], "born_charges_e": [{"site": "As", "mean": 4.77, "tensor": [[0.73, 0, 0.58], [0, 8.51, 0], [0.11, 0, 5.06]]}, {"site": "Te", "mean": -1.78, "tensor": [[0.47, 0, -0.25], [0, -4.05, 0], [0.76, 0, -1.76]]}, {"site": "Se", "mean": -2.99, "tensor": [[-1.2, 0, -0.32], [0, -4.46, 0], [-0.87, 0, -3.3]]}], "infrared_active_frequencies_cm-1": [-43, 68, 94, 119, 149, 276], "permittivity_that_each_adds": null, "other_optical_frequencies_cm-1": [51, 58, 59, 114, 131, 139, 169, 188, 261], "highest_polar_longitudinal_frequency_cm-1": 279}, "ground_state": {"method": "r²SCAN+rVV10", "program": "dft", "energy_above_hull_meV_per_atom": 38, "magnetic_order": "none"}, "notes_on_the_results": {"notes": ["Light that passes straight through the layers has indices of 4.671 and 5.469, which differ by 0.799. The least direct gap is only 0.33 eV in r²SCAN, whose gaps are usually too narrow, so the electronic permittivity and the figures that follow from it may be too large. In our tests r²SCAN's ε∞ was 7% above measurement in GaAs, but 29% in Cu₂O, whose band edge has d states.", "The static permittivity is too unsure to count as a result. A vibration at Γ is imaginary, at 43i cm⁻¹, so in r²SCAN+rVV10 the crystal would distort, unless zero-point motion or heat holds it. The ions' response holds only at a minimum. Moving the atoms along the vibration at 43i cm⁻¹ would lower the space group to C2. From the electrons and the real vibrations alone, the static permittivity would be 30.0 along b, and from 9.40 to 37.5 in the plane of a and c, with a mean of 25.6.", "The lowest optical vibration's kinetic energy is 72% As, 17% Se and 10% Te, and the highest one's 54% As and 45% Se.", "Spin–orbit coupling more than halves the gap in r²SCAN+rVV10, so these values, which leave it out, may be far off.", "The structure's symmetry forbids piezoelectricity.", "The remaining notes are on the crystal's structure and ground state.", "In r²SCAN+rVV10, a gap as narrow as this crystal's is often half the real one, or less."]}, "run_times": {"this_property": ["r²SCAN+rVV10 finite-difference Γ-point phonons with their ground state (6 atoms, 240 k-points): 64 s on 16 vCPUs (AMD EPYC).", "r²SCAN DFPT permittivity and Born charges with their ground state (6 atoms, 240 k-points, 1,050-point k-mesh for the density and further k-points of its own for the field's response): 88 s on 16 vCPUs (AMD EPYC).", "Together these used 41 vCPU-minutes."]}}